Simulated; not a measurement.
{"property": "hyperfine couplings of a paramagnetic defect, as ESR and ENDOR would see them", "host": "silicon", "formula": "Si", "defect": "an interstitial Rh", "symbol": "Rh_i", "charge": 0, "spin_S": "1/2", "method": "Every coupling is calculated by DFT, and not measured, in the plane-wave PAW program VASP 6.6.1 (a patched build), with the tensors as in Szász, Hornos, Marsman and Gali (Phys. Rev. B 88, 075202). Each is under its method's name: the screened hybrid HSE06; DD-PBE0, an unscreened hybrid with a share of 1/ε∞ = 0.089 of exact exchange (with ε∞ from HSE06 in our DFT code); the meta-GGA r²SCAN; or the GGA PBEsol. With less exact exchange a trapped carrier tends to spread further. The cell has 216 sites, on r²SCAN's lattice from our DFT code, with the Γ point alone, a cutoff of 400 eV and the PAW files Rh_sv_GW and Si_GW. The starting structure and the spin came from an earlier search over sites, shapes and spins, in r²SCAN and HSE06 in our DFT code. HSE06 relaxed it at that spin, aiming at forces under 0.05 eV/Å. Each method was then made self-consistent at that one structure and spin, from HSE06's orbitals. To show the one k-point's error, which is probably smaller in the hybrids, PBEsol was also run on a 2×2×2 Monkhorst–Pack mesh. The contact term includes VASP's perturbative term for the core's polarisation at Rh, which VASP finds with a GGA's potential in every method. It leaves out the frozen core's polarisation at Si. The calculation is scalar-relativistic, with no spin–orbit coupling, and so has no g shift and no orbital term. It has no vibrations either. Nuclear spins, moments and abundances are from EasySpin's table, after Stone (IAEA INDC(NDS)-0658 and 0650).", "lab_check": "For transition-metal guests' own nuclei, the method missed its check against 28 measured couplings: HSE06's median error in a coupling's size was 39%, with 8 within 30%. DD-PBE0's was 39%, r²SCAN's 51% and PBEsol's 48%. Even the 16 d³ and d⁵ ions of V to Fe, which have little orbital moment, were all too small in size in HSE06, by 30 to 57%. The 5 d⁷ and d⁸ ions of Co, Ni and Cu, whose orbital term is left out, were all too large, by 15 to 216%. For nuclei other than transition-metal guests' own, the method passed its check against 73 measured couplings of 45 centres: HSE06's median error in a coupling's size was 7%, with 65 within 30%. DD-PBE0's was 7%, r²SCAN's 10% and PBEsol's 19%. HSE06's median error in 16 measured quadrupole couplings' sizes was 8%, and 58 of 71 centres had the point group of their source's model. Signs weren't checked, and many of the measured values were read from abstracts or from others' tables. Another 8 measured centres have no finished calculation.", "known_error": "In tests in HSE06 on a few centres, the largest coupling of the atom with the most spin changed by up to 7% in a cell twice as large (5 centres, in SiC, AlN, Si₃N₄ and HfO₂), by up to 3% with a higher cutoff and finer grids (9 centres), and by under 1% when relaxed further (10). In the first two of those tests, weaker couplings changed by up to 11% and 6%. All of those were at the Γ point. For five more centres in smaller cells of InGaZnO₄, In₂O₃ and ZnO, three of them at a mean-value point, the higher cutoff and finer grids changed none by over 4%. In narrower gaps the spin reaches further, and the errors are larger: for Se⁺ in Si, in PBEsol, 512 sites on a mesh changed the nearest Si's coupling by about 20%, and a weaker one by over a factor of two. Each PAW file was tested on a few small radicals or free ions, against all-electron X2C in PySCF in the same functional, with the coupling's operator by our own code. Each isotope below has VASP's error in a for the worst test with s-like spin, and for the worst with pure p or d spin, whose a comes from polarisation alone, where there was such a test. Those errors are percentages of the all-electron HSE06 value, and a positive one lies on the side away from zero. With p or d spin, much of r²SCAN's and PBEsol's difference from HSE06 in a is this error in the core's treatment, so b and the atoms' spins compare the functionals more fairly. The field gradients weren't tested in that way. Quadrupole couplings of B, Zn, Ga, Ge and In may be somewhat off. Searching 47 defects again, with three times the random moves, found a state that was over 0.1 eV lower at 5 of their 154 stable charges (3%), all in oxides.", "definitions": "Couplings are for H = S·A·I, with the state's whole spin S, and include the sign of the isotope's magnetic moment. The isotropic part a is the contact term. The axial part b is half of the dipolar principal value of largest size, so an axial tensor has a + 2b along its axis and a − b across it. At g = 2, 28.0 MHz splits a line by 1 mT. Vzz is the electric field gradient's principal value of largest size, and η is |Vxx − Vyy|/|Vzz|. In the methods other than HSE06, b and Vzz are from the principal values whose axes lie nearest to HSE06's. An atom's spin is the net spin, in electrons, of all the space that is nearer to it than to any other atom, so a vacancy's is shared among its neighbours. The parts by angular momentum are those within its PAW sphere, which misses much of a diffuse orbital and can take in some of a neighbour's. Places are in Å from the defect's middle. They and the axes are in the Cartesian frame of the primitive cell below. A small v is a vacancy.", "notes": ["In PBEsol a level is partly filled, or a filled one lies above an empty one, so there the state isn't a gapped ground state at this spin.", "In PBEsol the largest coupling of the atom with the most spin differs between the one k-point and the mesh by 24% of the larger, so the other methods' values may be rough too.", "Spin lies in the d shell of Rh. Except in high-spin d⁵ and octahedral d³, the missing orbital term can change its couplings by up to a factor of three, or even their sign."], "structure_in_HSE06": {"in_words": "One Rh lies between the sites, with 10 Si at 2.41 to 2.89 Å.", "atoms_as_element_x_y_z_spin": ["Rh 0.00 0.00 0.00 0.49", "Si 1.33 1.40 -1.44 0.06", "Si 1.33 -1.44 1.41 0.06", "Si -1.55 1.36 1.37 0.05", "Si -1.54 -1.40 -1.39 0.05", "Si 2.63 -0.02 -0.02 0.00", "Si -0.12 2.69 -0.03 0.02", "Si -0.12 -0.03 2.69 0.02", "Si -0.12 -0.01 -2.72 0.02", "Si -0.12 -2.73 -0.01 0.02", "Si -2.89 -0.02 -0.01 0.00"]}, "spin_on_all_atoms_by_element": {"HSE06": {"Rh": 0.49, "Si": 0.51}, "DD-PBE0": {"Rh": 0.38, "Si": 0.63}, "r²SCAN": {"Rh": 0.39, "Si": 0.61}, "PBEsol": {"Rh": 0.26, "Si": 0.74}, "PBEsol on the mesh": {"Rh": 0.29, "Si": 0.7}}, "isotopes": {"¹⁰³Rh": {"I": "1/2", "γ/2π_MHz/T": -1.348, "natural_abundance_percent": 100.0, "tests_on_radicals": {"with pure d spin": {"all_electron_a_in_HSE06_MHz": 95.3, "VASP's_error_percent": {"HSE06": 2, "r²SCAN": 7, "PBEsol": 1}}}}, "²⁹Si": {"I": "1/2", "γ/2π_MHz/T": -8.465, "natural_abundance_percent": 4.6832, "tests_on_radicals": {"with s-like spin": {"all_electron_a_in_HSE06_MHz": -416, "VASP's_error_percent": {"HSE06": 1, "r²SCAN": -5, "PBEsol": 2}}, "with pure p spin": {"all_electron_a_in_HSE06_MHz": -145, "VASP's_error_percent": {"HSE06": 3, "r²SCAN": -15, "PBEsol": 8}}, "VASP's_error_in_b_in_HSE06_percent": -1}}}, "about_the_shells": "No symmetry was imposed on the runs. The approximate point group has those of the crystal's operations that keep the nearby atoms within 0.07 Å (0.2 Å in a flexible network, if its bonds match), and the main spins and their couplings within 15%, in HSE06 or on a mesh if one was run. Spins and tensors are averaged over it, since the supercell and its k-point often have less symmetry than the defect. Where they split like nuclei by more than that, the group found is too low. A shell is the nuclei of one element that lie about as far from the defect's middle and whose principal values match within about 5% of the largest, by symmetry or by chance. Its values are their mean, and its place, neighbours and axis are those of one of them. Only the defect's own atoms, those with the most spin and the most strongly coupled are given, and none that lies nearly as close to the defect's image in the next cell. The values are for one frozen structure, whose spin can be gathered on fewer atoms than ESR finds. A real centre that hops or tunnels between like distortions shows their average, and one on another of the host's sites may differ.", "approximate_point_group": "C2v", "shells": [{"nucleus": "¹⁰³Rh", "count": 1, "role": "the defect's own and the one with the most spin in HSE06", "place_Å": "0.00 0.00 0.00", "neighbours": "10 Si at 2.41 to 2.89 Å", "spin_on_each_atom": {"HSE06": 0.487, "DD-PBE0": 0.375, "r²SCAN": 0.387, "PBEsol": 0.257, "PBEsol on the mesh": 0.295}, "spin_in_its_sphere_in_HSE06": {"s": 0.001, "p": -0.001, "d": 0.482}, "isotropic_a_MHz": {"HSE06": 33.7, "DD-PBE0": 22.2, "r²SCAN": 32.9, "PBEsol": 11.3, "PBEsol on the mesh": 12.6}, "core's_part_of_a_in_HSE06_MHz": 9.63, "axial_b_MHz": {"HSE06": 14.1, "DD-PBE0": 11.2, "r²SCAN": 10.3, "PBEsol on the mesh": 9.01}, "principal_values_in_HSE06_MHz": [61.9, 19.8, 19.5], "axis_of_b_in_HSE06": "1.00 0.00 0.00"}, {"nucleus": "²⁹Si", "count": 2, "place_Å": "1.33 -1.44 1.41", "from_the_nearest_atom_with_the_most_spin_Å": 2.41, "neighbours": "4 Si at 2.32 to 2.40 Å and 1 Rh at 2.41 Å", "spin_on_each_atom": {"HSE06": 0.057, "DD-PBE0": 0.058, "r²SCAN": 0.062, "PBEsol": 0.054, "PBEsol on the mesh": 0.051}, "spin_in_its_sphere_in_HSE06": {"s": 0.001, "p": 0.026, "d": -0.001}, "isotropic_a_MHz": {"HSE06": -8.47, "DD-PBE0": -6.52, "r²SCAN": -18.1, "PBEsol": -6.83, "PBEsol on the mesh": -6.37}, "axial_b_MHz": {"HSE06": -9.01, "DD-PBE0": -8.8, "r²SCAN": -9.37, "PBEsol": -5.64, "PBEsol on the mesh": -7.28}, "principal_values_in_HSE06_MHz": [-26.5, 1.02, 0.07], "axis_of_b_in_HSE06": "0.00 0.71 0.71"}, {"nucleus": "²⁹Si", "count": 2, "place_Å": "-1.54 -1.40 -1.39", "from_the_nearest_atom_with_the_most_spin_Å": 2.5, "neighbours": "4 Si at 2.34 to 2.39 Å and 1 Rh at 2.50 Å", "spin_on_each_atom": {"HSE06": 0.049, "DD-PBE0": 0.05, "r²SCAN": 0.054, "PBEsol": 0.041, "PBEsol on the mesh": 0.043}, "spin_in_its_sphere_in_HSE06": {"s": 0.002, "p": 0.024, "d": -0.001}, "isotropic_a_MHz": {"HSE06": -9.61, "DD-PBE0": -7.19, "r²SCAN": -17.7, "PBEsol": -5.67, "PBEsol on the mesh": -6.36}, "axial_b_MHz": {"HSE06": -7.94, "DD-PBE0": -7.8, "r²SCAN": -8.31, "PBEsol": -5.61, "PBEsol on the mesh": -6.53}, "principal_values_in_HSE06_MHz": [-25.5, -2.17, -1.18], "axis_of_b_in_HSE06": "0.00 0.71 -0.71"}, {"nucleus": "²⁹Si", "count": 4, "place_Å": "-1.49 4.05 -1.38", "from_the_nearest_atom_with_the_most_spin_Å": 4.53, "neighbours": "4 Si at 2.35 to 2.36 Å", "spin_on_each_atom": {"HSE06": 0.016, "DD-PBE0": 0.017, "r²SCAN": 0.017, "PBEsol": 0.014, "PBEsol on the mesh": 0.015}, "spin_in_its_sphere_in_HSE06": {"s": 0.002, "p": 0.006}, "isotropic_a_MHz": {"HSE06": -15.0, "DD-PBE0": -13.5, "r²SCAN": -15.3, "PBEsol": -10.4, "PBEsol on the mesh": -14.0}, "axial_b_MHz": {"HSE06": -2.13, "DD-PBE0": -2.23, "r²SCAN": -2.27, "PBEsol": -1.85, "PBEsol on the mesh": -1.92}, "principal_values_in_HSE06_MHz": [-19.3, -13.2, -12.6], "axis_of_b_in_HSE06": "-0.54 0.70 -0.47"}, {"nucleus": "²⁹Si", "count": 4, "place_Å": "1.24 4.04 1.34", "from_the_nearest_atom_with_the_most_spin_Å": 4.44, "neighbours": "4 Si at 2.35 to 2.36 Å", "spin_on_each_atom": {"HSE06": 0.013, "DD-PBE0": 0.015, "r²SCAN": 0.014, "PBEsol": 0.012, "PBEsol on the mesh": 0.014}, "spin_in_its_sphere_in_HSE06": {"s": 0.002, "p": 0.005}, "isotropic_a_MHz": {"HSE06": -12.7, "DD-PBE0": -11.4, "r²SCAN": -12.8, "PBEsol": -8.79, "PBEsol on the mesh": -11.9}, "axial_b_MHz": {"HSE06": -1.8, "DD-PBE0": -1.94, "r²SCAN": -1.95, "PBEsol": -1.46, "PBEsol on the mesh": -1.68}, "principal_values_in_HSE06_MHz": [-16.3, -11.2, -10.6], "axis_of_b_in_HSE06": "0.52 0.71 0.48"}, {"nucleus": "²⁹Si", "count": 4, "caution": "Some of these results are doubtful; see the notes after them.", "place_Å": "-0.12 -2.73 -0.01", "from_the_nearest_atom_with_the_most_spin_Å": 2.73, "neighbours": "4 Si at 2.36 to 2.39 Å and 1 Rh at 2.73 Å", "spin_on_each_atom": {"HSE06": 0.015, "DD-PBE0": 0.022, "r²SCAN": 0.017, "PBEsol": 0.022, "PBEsol on the mesh": 0.025}, "spin_in_its_sphere_in_HSE06": {"s": 0.001, "d": 0.004}, "isotropic_a_MHz": {"HSE06": -10.9, "DD-PBE0": -7.14, "r²SCAN": -7.24, "PBEsol": -4.27, "PBEsol on the mesh": -10.2}, "axial_b_MHz": {"HSE06": -2.28, "DD-PBE0": -2.92, "r²SCAN": -2.91, "PBEsol": -2.39, "PBEsol on the mesh": -2.65}, "principal_values_in_HSE06_MHz": [-15.5, -9.01, -8.32], "axis_of_b_in_HSE06": "0.06 0.99 0.11", "notes_on_the_results": {"caution": ["Between the one k-point and the mesh, PBEsol differs by over a third in this shell's largest hyperfine coupling, so every method is rough there."]}}, {"nucleus": "²⁹Si", "count": 2, "place_Å": "-2.86 -2.76 -2.76", "from_the_nearest_atom_with_the_most_spin_Å": 4.84, "neighbours": "4 Si at 2.34 to 2.36 Å", "spin_on_each_atom": {"HSE06": -0.001, "DD-PBE0": 0.0, "r²SCAN": 0.0, "PBEsol": 0.002, "PBEsol on the mesh": 0.002}, "spin_in_its_sphere_in_HSE06": {"s": -0.001, "p": -0.001}, "isotropic_a_MHz": {"HSE06": 4.46, "DD-PBE0": 3.71, "r²SCAN": 3.85, "PBEsol": 2.46, "PBEsol on the mesh": 2.48}, "axial_b_MHz": {"HSE06": 0.2, "DD-PBE0": 0.2, "r²SCAN": 0.22, "PBEsol": 0.13, "PBEsol on the mesh": 0.23}, "principal_values_in_HSE06_MHz": [4.86, 4.31, 4.22], "axis_of_b_in_HSE06": "0.54 0.60 0.60"}, {"nucleus": "²⁹Si", "count": 4, "place_Å": "-0.12 5.42 2.70", "from_the_nearest_atom_with_the_most_spin_Å": 6.05, "neighbours": "4 Si at 2.36 Å", "spin_on_each_atom": {"HSE06": 0.005, "DD-PBE0": 0.006, "r²SCAN": 0.006, "PBEsol": 0.006, "PBEsol on the mesh": 0.006}, "spin_in_its_sphere_in_HSE06": {"p": 0.002}, "isotropic_a_MHz": {"HSE06": -2.75, "DD-PBE0": -2.76, "r²SCAN": -3.48, "PBEsol": -2.44, "PBEsol on the mesh": -4.33}, "axial_b_MHz": {"HSE06": -0.71, "DD-PBE0": -0.88, "r²SCAN": -0.91, "PBEsol": -0.81, "PBEsol on the mesh": -0.8}, "principal_values_in_HSE06_MHz": [-4.18, -2.09, -1.98], "axis_of_b_in_HSE06": "-0.35 0.76 0.54"}], "agreement_between_methods": {"about": "Each is against HSE06. The overlap is 1 − Σ|s − s′|/Σ(|s| + |s′|) over all atoms, and is 1 where their spins are the same. The counts and the mean are over the shells above that have a principal value of 5 MHz or more in HSE06, and the mean is of the changes' sizes, in the principal value whose axis lies nearest to that of HSE06's largest.", "DD-PBE0": {"overlap_of_the_atoms'_spins": 0.89, "shells_with_the_same_sign_of_a": "6 of 6", "same_strongest_shell": true, "mean_change_in_the_largest_principal_value_percent": 13}, "r²SCAN": {"overlap_of_the_atoms'_spins": 0.9, "shells_with_the_same_sign_of_a": "6 of 6", "same_strongest_shell": true, "mean_change_in_the_largest_principal_value_percent": 18}, "PBEsol": {"overlap_of_the_atoms'_spins": 0.74, "shells_with_the_same_sign_of_a": "6 of 6", "same_strongest_shell": true, "mean_change_in_the_largest_principal_value_percent": 37}}, "host_crystal": {"space_group": "Fd-3m", "primitive_cell_Å": ["0.0000 2.7221 -2.7221", "-2.7221 -2.7221 0.0000", "0.0000 2.7221 2.7221"], "supercell_matrix": [[-3, -6, -3], [-3, 0, 3], [-3, 0, -3]], "nearest_image_Å": 16.3}, "run_times": ["a rough start in PBEsol or PBEsol+U, an HSE06 relaxation, and the couplings in HSE06 and then in the three other methods, and in PBEsol on a mesh, in VASP (217 atoms): 12,949 s on 32 vCPUs (AMD EPYC)."]}